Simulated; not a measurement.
{"title": "Mg in place of Ga, by its depth in H-covered GaN(0001)", "sort": "surface segregation", "process": "epitaxy on GaN from the vapour, or its doping, pretreatment or contamination", "equation": "Mg (deep) + Ga (shallow) → Mg (shallow) + Ga (deep)", "surface": "H-covered GaN(0001): the face that ends in Ga. Three top atoms in four bear H.", "series": [{"series": "surface segregation, as the dopant changes (its sublattice: cation sites; crystal: GaN; face: (0001); cover: H; with one top atom in four uncovered)", "what_changes": "the dopant", "here": "Mg"}, {"series": "surface segregation, as the face changes (dopant: Mg; its sublattice: cation sites; crystal: GaN; cover: H)", "what_changes": "the face", "here": "(0001), with one top atom in four uncovered"}], "method": {"slab": "The slab has 10 atomic layers, and was built at the bulk's r²SCAN+rVV10 lattice constants. Its lowest two layers are held, as is the underside's ending of H on three dangling bonds in four and BF₃ on the fourth. The top's reconstruction and cover were chosen, and weren't tested against others. The dopant was relaxed from the lattice's sites. No other form, such as an interstitial, was searched for. For this record DFT relaxed all but the 45 held atoms of the slab's 150 (Ga₅₉MgB₃N₆₀H₁₈F₉), in a periodic cell of 11.01 by 11.01 Å at 120° (1.05 nm²) that is 27.5 Å high.", "dft": "Plane-wave PAW DFT in our DFT code, with a cutoff of 570 eV (around which the plane waves fade out), a 2×2 mesh of k-points shifted from Γ by 0.5 and 0.5 of a step, Gaussian smearing of 0.02 eV and a dipole correction. Structures were converged on r²SCAN+rVV10's own forces, to 0.03 eV/Å unless a doubt says otherwise, by our optimiser, in which a learned potential only chooses the next point. Each energy is then a single point with a search for lower electronic states, magnetic ones included. The values in HSE06-D3(BJ), rev-vdW-DF2, RPBE and ωB97M-V are such single points on r²SCAN+rVV10's structures, and not those methods' own minima or saddles. RPBE has no dispersion term, so can put a state that dispersion binds, as it does a large adsorbed molecule, far too high.", "search": "Each slab was relaxed by DFT from the built lattice, with no search for rebuilt forms, so a lower form may exist.", "warnings": "The optimiser's points go through the program's interface for dynamics, which can warn of a trajectory's energy whenever the search jumps to an unrelated structure. A real change of electronic state at a given structure shows against its single point, and is then listed as a doubt."}, "known_errors": ["This sort of step missed our check against measurements. Against 6 measured segregation enthalpies on Si(001) and Ge(001), r²SCAN+rVV10 was off by 0.29 eV on average (53% of their mean size), and too low in 4. On the same structures the error was 0.30 eV (53%) in HSE06-D3(BJ), 0.26 eV (47%) in rev-vdW-DF2, 0.28 eV (51%) in RPBE. Of 9 differences over 0.3 eV between those cases, r²SCAN+rVV10 had the right sign in 8, and was off by 0.39 eV (72%) on average. The references are all one laboratory's, from growth that may not have reached equilibrium, and no compound was checked.", "On our structures, mostly of non-metals, VASP's single points repeated 133 of r²SCAN+rVV10's barriers to 0.008 eV on average (1% of their mean size), and 159 reaction energies to 0.012 eV (1%). A finer k-mesh moved such values by under 0.01 eV on average (under 1%), and by 0.17 eV at most.", "Segregation energies can depend more on the k-mesh than that average, where the dopant gives a carrier. A dopant can also give its carrier to the surface's own states, and its energy then needn't have levelled off by the deep reference's layer.", "Energies are electronic ones, extrapolated to no smearing, with no zero-point, thermal or entropy terms and no spin–orbit coupling. They hold for this slab and coverage, and the slab's size wasn't varied for this case."], "doubts": ["This thin slab has an unscreened field from the crystal's polarisation, which a thick film lacks. It shifts a charged dopant's energy with depth, so these values aren't a thick film's.", "Some of these results are doubtful; see the notes after them."], "values": [{"quantity": "segregation energy to the top atomic layer (a covered site), with further reactions", "definition": "The neutral slab's energy with the Mg atom there, less that with it in the fifth atomic layer, so it's negative where the shallower site is favoured. There is one Mg atom to 105 Å² of the face, so neither state is the dilute bulk's. Where a layer has several such sites, the lowest counts. In a covered site the Mg atom starts bonded to that site's H. It isn't that of the equation as written, since other bonds have changed too (in the state “Mg in the top atomic layer (a covered site)”, H144–H149 formed, and Ga7–H144 parted).", "eV": {"r²SCAN+rVV10": -0.74, "HSE06-D3(BJ)": -1.26, "rev-vdW-DF2": -0.54, "RPBE": -0.52}, "agreement": "The slab's 3 methods with dispersion agree on the sign, and span 0.72 eV, or 97% of r²SCAN+rVV10's value. RPBE, without dispersion, has the same sign as r²SCAN+rVV10."}, {"quantity": "segregation energy to the top atomic layer (a threefold site)", "definition": "The neutral slab's energy with the Mg atom there, less that with it in the fifth atomic layer, so it's negative where the shallower site is favoured. There is one Mg atom to 105 Å² of the face, so neither state is the dilute bulk's. Where a layer has several such sites, the lowest counts. In a covered site the Mg atom starts bonded to that site's H.", "eV": {"r²SCAN+rVV10": -0.33, "HSE06-D3(BJ)": -0.29, "rev-vdW-DF2": -0.32, "RPBE": -0.24}, "agreement": "The slab's 3 methods with dispersion agree on the sign, and span 0.04 eV, or 12% of r²SCAN+rVV10's value. RPBE, without dispersion, has the same sign as r²SCAN+rVV10."}, {"quantity": "segregation energy to the third atomic layer", "definition": "As for the value before, at this site.", "eV": {"r²SCAN+rVV10": 0.05, "HSE06-D3(BJ)": 0.07, "rev-vdW-DF2": 0.0, "RPBE": -0.01}, "agreement": "The slab's 3 methods with dispersion span 0.07 eV."}], "notes": ["In HSE06-D3(BJ) the total moment of 3 of the states doesn't fit the number of electrons, since levels are partly filled over the k-points. A state with a gap may lie lower in that method."], "states": {"about": "All of these are r²SCAN+rVV10's, unless a key names another method. An atom's number is its place in the cell, and a bonded neighbour is any atom within about 1.3 times the sum of the covalent radii, which at a saddle can be a mere contact. Atoms' moments are Hirshfeld's. A slab's gap and edges are those of the whole thin slab at its k-points, surface states and underside included, so they aren't the material's own. Those points omit Γ, so they can overstate even the slab's gap, and serve only to compare states. The dipole is the whole cell's, and is positive where its positive end is on top.", "each": [{"state": "Mg in the top atomic layer (a covered site)", "formula": "Ga₅₉MgB₃N₆₀H₁₈F₉", "forms_relaxed_by_dft": 1, "bonded_neighbours_Å": {"Mg6": "N17 2.00, N20 2.00, N16 2.01"}, "bader_charges_e": {"Mg6": 1.7}, "moments_muB": {"cell": 1.0, "Ga7": 0.55}, "gap_eV": {"r²SCAN+rVV10": 1.21, "HSE06-D3(BJ)": 1.72}, "band_edges_from_the_vacuum_eV": {"r²SCAN+rVV10": {"highest_filled": -4.86, "lowest_empty": -3.65}, "HSE06-D3(BJ)": {"highest_filled": -5.05, "lowest_empty": -3.33}}, "dipole_e_Å": 0.88, "positions_Å": "Mg6 3.65 3.18 18.95; N16 4.64 1.54 18.36; N17 1.75 3.16 18.34; N20 4.64 4.82 18.36"}, {"state": "Mg in the top atomic layer (a threefold site)", "formula": "Ga₅₉MgB₃N₆₀H₁₈F₉", "forms_relaxed_by_dft": 1, "bonded_neighbours_Å": {"Mg1": "N13 2.00, N23 2.00, N16 2.02"}, "bader_charges_e": {"Mg1": 1.69}, "gap_eV": {"r²SCAN+rVV10": 0.0, "HSE06-D3(BJ)": 0.0}, "dipole_e_Å": 0.62, "positions_Å": "Mg1 3.66 -0.01 18.90; N13 1.74 0.00 18.36; N16 4.64 1.67 18.36; N23 4.64 -1.67 18.36"}, {"state": "Mg in the third atomic layer", "formula": "Ga₅₉MgB₃N₆₀H₁₈F₉", "forms_relaxed_by_dft": 2, "bonded_neighbours_Å": {"Mg28": "N42 2.02, N40 2.02, N37 2.06, N16 2.09"}, "bader_charges_e": {"Mg28": 1.69}, "gap_eV": {"r²SCAN+rVV10": 0.0, "HSE06-D3(BJ)": 0.0}, "dipole_e_Å": 0.59, "positions_Å": "N16 4.60 1.61 18.52; Mg28 4.61 1.63 16.44; N37 3.63 -0.06 15.78; N40 6.50 1.58 15.73; N42 3.62 3.25 15.73"}, {"state": "Mg in the fifth atomic layer", "formula": "Ga₅₉MgB₃N₆₀H₁₈F₉", "forms_relaxed_by_dft": 2, "bonded_neighbours_Å": {"Mg49": "N71 2.03, N61 2.04, N64 2.04, N37 2.08"}, "bader_charges_e": {"Mg49": 1.7}, "gap_eV": {"r²SCAN+rVV10": 0.0, "HSE06-D3(BJ)": 0.0}, "dipole_e_Å": 0.64, "positions_Å": "N37 3.67 0.00 15.93; Mg49 3.67 0.00 13.85; N61 1.76 0.00 13.14; N64 4.62 1.66 13.15; N71 4.62 -1.66 13.15"}]}, "notes_on_the_results": {"doubts": ["As DFT relaxed the state “Mg in the top atomic layer (a covered site)”, H144–H149 formed, and Ga7–H144 parted.", "The slab is bonded otherwise in the state “Mg in the top atomic layer (a covered site)” than in “Mg in the fifth atomic layer” (H144–H149 formed, and Ga7–H144 parted), so the energy between them includes that rebuilding."]}, "run_times": ["r²SCAN+rVV10 relaxation in our DFT code, with the learned potential PET-MAD choosing the steps, 6 runs (150 atoms): 716 to 1,906 s each on 16 vCPUs (AMD EPYC, Intel Xeon).", "r²SCAN+rVV10 single point in our DFT code, with a search for lower electronic states, 6 runs (150 atoms): 342 to 404 s each on 16 vCPUs (AMD EPYC).", "rev-vdW-DF2 single point in our DFT code, with a search for lower electronic states, 4 runs (150 atoms): 250 to 386 s each on 16 vCPUs (AMD EPYC).", "RPBE single point in our DFT code, with a search for lower electronic states, 4 runs (150 atoms): 158 to 274 s each on 16 vCPUs (AMD EPYC).", "HSE06-D3(BJ) single point in our DFT code, with a search for lower electronic states, 4 runs (150 atoms): 26 to 72 s each on one H200.", "ωB97M-V single point in our DFT code, with a search for lower electronic states (150 atoms): 86 s on one H200."]}